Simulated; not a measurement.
{"what": "Modifying a surface, as before an etch: added Cl, on bare Pd(110)", "coverage": "1 Cl atom in the cell, which is 1.2 per nm², or 1/8 for each (1×1) cell of the unreconstructed face", "series": "The coverage changes, through 1, 2, 4, 6, 8, 12 and 16 in the cell.", "method": "Plane-wave PAW DFT in our DFT code, with a smooth cutoff centred on 570 eV, a shifted 3×4 mesh, a dipole correction, and Gaussian smearing of 0.2 eV, extrapolated to zero. Slabs and gases were relaxed in r²SCAN+rVV10. RPBE and rev-vdW-DF2 are single points on the r²SCAN+rVV10 structures and lattice, and of those only rev-vdW-DF2 has dispersion. The cell keeps the untreated lattice, so a modified layer can be strained. Energies have no zero-point, thermal or spin–orbit terms, and none is a barrier. Each slab's energy had a search for lower electronic states, spin-polarised ones included. Each gas is the lowest of a few shapes, in each functional's own lowest spin, which needn't be the measured ground state.", "starting_surface": "Pd₆₄, over 85.6 Å². The slab was cut from the bulk crystal, with 8 atomic layers. The lowest 3 are held at the bulk's places.", "search": "Basin hopping with short anneals, on the learned potentials PET-MAD-XS and PET-MAD-S (1.6), which have no spin, tried 6,242 structures, with the added atoms on the surface, in its bonds and beneath it. The surface's own atoms could move, but none was added or lost. A structure didn't count if a molecule had come off, if two like added atoms had bonded, if one lay among the held atoms, or if it stood over 6 Å above the starting top. DFT calculated 3 of them and relaxed 3, with PET-MAD-S choosing the optimiser's steps. The lowest in this cell needn't be the real surface's form, nor one that it can reach.", "known_errors": "This kind's check against measurements passed for structures, and missed for energies and levels. In r²SCAN+rVV10, 25 bond lengths of adatoms on metals, Si and Ge were off by a mean 1.3% (0.03 Å), and the commonest site was right in all 30 layers, though for I on Ni(100) the lowest structure was a rebuilt one, and not the measured overlayer. It overbound H, O, Cl and I on metals by a mean 12% of the bond to the free atom (0.41 eV in 14 cases, against a mark of 8%), and by 28% in the four with a halogen. On those 14, rev-vdW-DF2 erred by 12% and RPBE by 5%. They take the lowest calculated coverage, which can be below the measured one. In r²SCAN+rVV10, eight changes of a work function, ionisation energy or electron affinity were off by a mean 38% (0.51 eV, against a mark of 25%), and 11 of 12 measured signs were right. The largest error was 87% (2.6 eV), for O on diamond, where the search found a rebuilt layer that the real surface needn't have. Against nine measured enthalpies of reactions among main-group gases, the bare electronic energies were off by a mean 2% (0.16 eV) in r²SCAN+rVV10, 8% in RPBE, 5% in rev-vdW-DF2 and 2% in HSE06. Against four of tungsten's fluorides, which also lack spin–orbit coupling, r²SCAN+rVV10 overbound by a mean 7% (0.9 eV). Removal energies haven't been checked against measurements, and aren't etch rates. They can jump by several eV between coverages, with how well the hole heals. Of about 1,600 whose remaining atoms another calculation also reached, a fifth were over 10% lower with the rest in its lowest known form. RPBE's removal energies can be far below the others'. In one test each on Si, TiN and HfO₂, relaxing the slabs in RPBE at its own volume raised them by 1, 5 and 19% (up to 0.65 eV), which closed under a fifth of that difference. A second search, twice as hard and from another seed, ended over 0.05 eV a cell above or below the first in 3 of 78 plain overlayers, and in 33 of 76 rebuilt layers. Those 33 differed by a median 3% of the mean reaction energy (0.04 eV), and four by over 10%. On the same structures and one k-point, VASP differed from our DFT code by a mean 0.7% in both 173 reaction energies (0.01 eV) and 100 removal energies (0.03 eV).", "doubts": ["Some of these results are doubtful; see the notes after them."], "lowest_structure_in_r²SCAN+rVV10": "The added atoms lie on the surface, and break none of its back bonds.", "reaction_energies_eV (negative is downhill)": [{"reaction": "1/2 Cl₂(g) → Cl(surface)", "mean_from_the_starting_surface": {"r²SCAN+rVV10": -2.21, "RPBE": -1.54, "rev-vdW-DF2": -1.96}, "methods_on_its_sign": "they agree"}, {"reaction": "Cl(g) → Cl(surface)", "mean_from_the_starting_surface": {"r²SCAN+rVV10": -3.52, "RPBE": -2.83, "rev-vdW-DF2": -3.38}, "methods_on_its_sign": "they agree"}, {"reaction": "HCl(g) → Cl(surface) + 1/2 H₂(g)", "mean_from_the_starting_surface": {"r²SCAN+rVV10": -1.25, "RPBE": -0.63, "rev-vdW-DF2": -1.1}, "methods_on_its_sign": "they agree"}], "taking_off_an_atom": {"about": "The energy to take one atom of the surface into the gas, alone or with ligands from within 5 Å. PET-MAD-S ranked up to 12 unlike atoms that have enough within that reach, mostly with only their own and the nearest others, and DFT relaxed what the easiest of those left behind. That had no further search, so each value is an upper bound on its reaction's energy in this cell. A lone atom was taken from a modified site. Bonds and moves are net changes, since a like atom can drop into the hole. Only these products were tried.", "from_this_surface": [{"leaves_as": "Pd(g)", "its_unpaired_electrons_in_r²SCAN+rVV10": 0, "energy_eV": {"r²SCAN+rVV10": 4.72, "RPBE": 3.18, "rev-vdW-DF2": 4.24}, "methods_on_the_sign": "they agree", "bonds_cut": {"Pd–Pd": 7, "Pd–Cl": 1}, "net_bonds_gained_by_the_rest": {"Pd–Cl": 1}, "atoms_tried": 1, "largest_move_of_the_rest_Å": 2.49, "doubts": ["Some of these results are doubtful; see the notes after them."], "notes_on_the_results": {"doubts": ["It's magnetic in r²SCAN+rVV10 (26.0 μB over all atoms) but hardly or not at all in RPBE, so that may be r²SCAN's known excess of magnetism.", "In r²SCAN+rVV10 the program warned of: unconfirmed state.", "In RPBE the program warned of: unconfirmed state.", "In rev-vdW-DF2 the program warned of: unconfirmed state."]}}], "from_the_starting_surface": [{"leaves_as": "Pd(g)", "its_unpaired_electrons_in_r²SCAN+rVV10": 0, "energy_eV": {"r²SCAN+rVV10": 4.77, "RPBE": 3.22, "rev-vdW-DF2": 4.26}, "methods_on_the_sign": "they agree", "bonds_cut": {"Pd–Pd": 7}, "atoms_tried": 3, "largest_move_of_the_rest_Å": 0.07, "doubts": ["Some of these results are doubtful; see the notes after them."], "notes_on_the_results": {"doubts": ["It's magnetic in r²SCAN+rVV10 (25.8 μB over all atoms) but hardly or not at all in RPBE, so that may be r²SCAN's known excess of magnetism.", "In r²SCAN+rVV10 the program warned of: unconfirmed state.", "In RPBE the program warned of: unconfirmed state.", "In rev-vdW-DF2 the program warned of: unconfirmed state."]}}]}, "the_modified_layer": {"about": "All in r²SCAN+rVV10, as means over each group. For the surface's own atoms, two numbers are the values before and after the modification. Bonds are judged by distance. A back bond joins two of the starting surface's atoms, other than H and terminal groups, and counts as broken once it's 25% longer or another atom has gone into it. ICOHP (more negative for a stronger covalent bond, and not a bond energy) and the bond order ICOBI come from our DFT code's own, still provisional projection, and compare only between bonds of the same elements. Bader's charges are left out where their basins are in doubt. Löwdin's depend on the projection, and show only trends.", "added_atoms": [{"atoms": "1 Cl, bonded to 2 Pd", "height_over_those_Å": 1.55, "Bader_charge_e": -0.46, "Löwdin_charge_e": -0.37, "Cl–Pd": {"length_Å": 2.414, "ICOHP_eV": -1.86, "ICOBI": 0.28}}], "lowest_and_highest_added_atom_over_the_starting_top_Å": [1.63, 1.63], "mean_distance_to_the_nearest_like_added_atom_Å": {"Cl": 7.78}, "the_surface's_atoms": [{"atoms": "2 Pd, bonded to 1 Cl of the added atoms", "rise_Å": 0.08, "Bader_charge_e": [-0.02, 0.12], "change_of_Löwdin_charge_e": 0.12, "size_of_the_Hirshfeld_moment_μB": [0.42, 0.37], "back_bonds_an_atom": {"before": 7.0, "kept": 7.0}, "kept_back_bonds": {"to": "Pd", "length_Å": [2.707, 2.743], "ICOHP_eV": [-0.99, -0.92], "ICOBI": [0.198, 0.178]}}], "broken_back_bonds_in_the_cell": 0, "the_cell's_net_and_summed_absolute_moments_μB": {"before": [26.63, 26.7], "after": [26.59, 26.6]}}, "levels_eV": {"work_function_before_and_after": {"r²SCAN+rVV10": [4.75, 5.14], "RPBE": [4.56, 4.92], "rev-vdW-DF2": [5.04, 5.36]}, "its_change": {"r²SCAN+rVV10": 0.39, "RPBE": 0.36, "rev-vdW-DF2": 0.32}}, "other_structures": {"others_that_r²SCAN+rVV10_relaxed_to_within_0.01_to_0.2_eV_a_cell": 1, "some_with_other_sites_or_bonds (which needn't be the next lowest)": [{"r²SCAN+rVV10_energy_above_this_one_eV_a_cell": 0.09, "added_atoms": "1 Cl bonded to 5 Pd. Broken bonds of the surface's own: 0."}, {"r²SCAN+rVV10_energy_above_this_one_eV_a_cell": 0.7, "added_atoms": "1 Cl bonded to 2 Pd. Broken bonds of the surface's own: 6. New ones: 4."}]}, "structure": {"about": "Relaxed in r²SCAN+rVV10, in Cartesian Å, and without its 40 deepest atoms.", "cell": [[11.004, 0.0, 0.0], [0.0, 7.781, 0.0], [0.0, 0.0, 29.0]], "added": ["Cl 0.00 5.84 13.18"], "others": ["Pd 0.00 7.69 11.63", "Pd 0.00 3.98 11.63", "Pd 2.76 7.78 11.56", "Pd 2.76 3.90 11.56", "Pd 8.25 7.78 11.56", "Pd 8.25 3.90 11.56", "Pd 5.50 7.78 11.55", "Pd 5.50 3.89 11.55", "Pd 9.65 1.95 10.36", "Pd 1.35 1.95 10.36", "Pd 6.89 1.95 10.30", "Pd 4.12 1.95 10.30", "Pd 4.14 5.84 10.28", "Pd 6.87 5.84 10.28", "Pd 9.61 5.84 10.22", "Pd 1.40 5.84 10.22", "Pd 0.00 3.87 8.90", "Pd 0.00 0.02 8.90", "Pd 8.25 0.01 8.88", "Pd 8.25 3.88 8.88", "Pd 2.75 3.88 8.88", "Pd 2.75 0.01 8.88", "Pd 5.50 3.88 8.88", "Pd 5.50 0.01 8.88"]}, "notes_on_the_results": {"doubts": ["It's magnetic in r²SCAN+rVV10 (26.6 μB over all atoms) but hardly or not at all in RPBE, so that may be r²SCAN's known excess of magnetism.", "In r²SCAN+rVV10 the program warned of: unconfirmed state.", "In RPBE the program warned of: unconfirmed state.", "In rev-vdW-DF2 the program warned of: unconfirmed state.", "Of the starting surface: It's magnetic in r²SCAN+rVV10 (26.7 μB over all atoms) but hardly or not at all in RPBE, so that may be r²SCAN's known excess of magnetism.", "Of the starting surface: In r²SCAN+rVV10 the program warned of: unconfirmed state.", "Of the starting surface: In RPBE the program warned of: unconfirmed state.", "Of the starting surface: In rev-vdW-DF2 the program warned of: unconfirmed state."]}, "run_times": ["r²SCAN+rVV10 relaxation of the starting surface in our DFT code, with other functionals' single points (64 atoms): 3,912 s on 16 vCPUs (AMD EPYC).", "r²SCAN+rVV10 relaxations of a gas in our DFT code, with other functionals' single points, 5 runs (1 to 2 atoms): 29 to 291 s each on 8 vCPUs (AMD EPYC).", "relaxations with the treatment undone, on the learned potential PET-MAD-S (1.6): 21 s on 32 vCPUs (AMD EPYC).", "r²SCAN+rVV10 relaxations of the surfaces that products leave behind, in our DFT code, with other functionals' single points, 2 runs (63 to 64 atoms): 1,383 to 1,385 s each on 32 vCPUs (AMD EPYC).", "basin hopping on the learned potentials PET-MAD-XS and PET-MAD-S (1.6), 2 runs (65 atoms): 655 to 881 s each on 16 vCPUs (AMD EPYC, Intel Xeon).", "r²SCAN+rVV10 relaxations of a coverage's candidates in our DFT code, with other functionals' single points (65 atoms): 4,174 s on 32 vCPUs (AMD EPYC)."]}